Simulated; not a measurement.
{"formula": "HfV2Ga4", "space_group": "I4/mmm", "property": "surface energy and work function", "of": {"face": "(1 0 1)", "termination": "2 Ga, with V at 0.21 Å beneath it as cut"}, "method": {"name": "r²SCAN on a slab", "program": "dft", "known_error": "In our r²SCAN tests on four faces of Fe and Ni, work functions were 0.25 to 1.0 eV too low, and Fe's mean surface energy matched measurement; other magnets' are untested."}, "notes": ["The slab was started in the crystal's magnetic order, and no other was tried at the face.", "The surface stress is rough: in our test on one face of a metal, it went from 0.8 to 1.9 N/m with the mesh and the thickness.", "The moments are sizes, for each element's outermost atoms, however deep those lie. Each is within a sphere whose radius is about 0.4 of its atom's shortest bond, so a change in that bond at the face changes the value by that alone.", "The slab is bare and stoichiometric. A learned potential (PET-OMat) chose its cut and starting positions, from which r²SCAN relaxed it. A reconstruction may have been missed, and no other thickness was tried.", "The values leave out spin–orbit coupling."], "caution": "The crystal's structure or ground state is in some doubt; see the notes after the results.", "values": {"surface_energy_J_per_m2": 1.54, "work_function_eV": 4.61, "tensile_surface_stress_averaged_over_directions_N_per_m": 2.2, "outer_atoms_move_out_from_slab_middle_A": {"Ga": 0.02}, "moment_within_spheres_of_topmost_atoms_μB": {"V": 1.81}, "their_moment_within_spheres_in_the_crystal_μB": {"V": 1.38}}, "structure": {"cell": {"a": 6.421, "c": 5.206}, "sites": [["Hf", "2a", 0, 0, 0], ["V", "4d", 0, 0.5, 0.25], ["Ga", "8h", 0.3031, 0.3031, 0]], "relaxed_in": "r²SCAN", "starting_structure": "a calculated one from the Materials Project", "slab": {"atoms": 42, "thickness_A": 12.1, "surface_cell": {"a": 6.42, "b": 8.27, "gamma": 90.0}}}, "ground_state": {"method": "r²SCAN", "program": "dft", "energy_above_hull_meV_per_atom": 0, "magnetic_order": "antiferromagnetic"}, "notes_on_the_results": {"notes": ["The cut breaks 15.1 Ga–Ga (2.53 to 2.78 Å), 15.1 Hf–Ga (3.16 Å), 15.1 V–Ga (2.66 Å), 7.5 Hf–V (3.46 Å) and 3.8 V–V (2.60 Å) bonds per nm², for the two new faces together.", "The remaining notes are on the crystal's structure and ground state.", "Only some starts reach its moments, and DFT often gives such a metal moments that the real one lacks, so this one's may not be real."]}, "run_times": {"this_property": ["The learned potential PET-OMat, first guess at the structure, which DFT may not use (14 atoms): 14 s on 4 vCPUs (AMD EPYC).", "The learned potential PET-OMat, screening and relaxations of candidate slabs, 3 runs (at most 96 atoms): from 52 s (1 face) to 3.0 min (9 faces) on 16 vCPUs (AMD EPYC), summing to 5.2 min.", "r²SCAN relaxation in a fixed cell, 3 runs (spin-polarised, cell with vacuum): from 67 s (28 atoms, 42 k-points, 6 steps) to 1.9 min (42 atoms, 28 k-points, 5 steps) on 16 vCPUs (AMD EPYC), summing to 5.0 min.", "r²SCAN single point, 6 runs (spin-polarised): from 49 s (14 atoms, 1,089 k-points) to 2.0 min (42 atoms, 63 k-points, cell with vacuum) on 16 vCPUs (AMD EPYC), summing to 8.8 min.", "Together these used 5.1 vCPU-hours.", "These runs were for 3 cuts of its faces together."]}}